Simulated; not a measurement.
{"formula": "Sr8NiRh2", "space_group": "P-1", "property": "Bader charges", "method": {"name": "r²SCAN, with Bader's analysis of the density", "program": "our DFT code", "known_error": "In our tests on over 100 crystals, our DFT code's and VASP's mean charges of an element differed by 0.01 e in the median, and by about 0.3 e at most, in perchlorates, where our DFT code's match a calculation with all the electrons."}, "notes": ["Sites are numbered by element in the order of the structure's list, and are given only where an element's atoms differ by 0.05 e or more.", "A Bader charge is not an oxidation state: in a salt it's usually smaller, and in an alloy it also counts how the atoms share the space.", "Our own script averages the atoms' charges, and gives any maximum of the density on a bond between two like atoms of a non-metal or metalloid to those atoms."], "caution": "Some of these results are doubtful; see the notes after them.", "values": {"mean_charges_e": null}, "structure": {"cell": {"a": 6.644, "b": 7.991, "c": 8.451, "alpha": 77.75, "beta": 88.5, "gamma": 81.58}, "sites": [["Sr", "2i", 0.1978, 0.1862, 0.7036], ["Sr", "2i", 0.22, 0.1611, 0.2174], ["Sr", "2i", 0.268, 0.6681, 0.0832], ["Sr", "2i", 0.3162, 0.6674, 0.5822], ["Ni", "1a", 0, 0, 0], ["Rh", "2i", 0.1409, 0.4543, 0.3984]], "relaxed_in": "r²SCAN", "starting_structure": "a calculated one from the Alexandria database"}, "ground_state": {"method": "r²SCAN", "program": "our DFT code", "energy_above_hull_meV_per_atom": 101, "magnetic_order": "ferromagnetic", "kind_of_order_is_decided_in_this_method": false}, "notes_on_the_results": {"notes": ["A run for this analysis departs from the ground state's: a moment differs by 0.52 μB. So one of the two isn't converged, or they are in different states. For that reason its figures, which follow, don't count as the crystal's values.", "Bader charges, in e, as each element's mean: Sr +0.87, Ni −2.35 and Rh −2.31.", "Where an element's atoms differ, their charges by site are: Sr1 +0.96, Sr2 +0.75, Sr3 +0.78 and Sr4 +0.99.", "The atoms' regions have mean volumes, in Å³, of: Sr 34.5, Ni 55.0 and Rh 51.5.", "The remaining notes are on the crystal's structure and ground state.", "The magnetic order is undecided, since a rougher run with opposed spins, which are slight within the atomic spheres, ended near or below parallel spins and wasn't followed up. DFT often gives a metal weak moments that the real one lacks, so this one's may not be real."]}, "run_times": {"this_property": ["Our DFT code, r²SCAN single point with Bader charges, 2 runs (22 atoms, 120 k-points, spin-polarised): 16 to 35 min each on 16 vCPUs."]}}